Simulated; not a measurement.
{"formula": "C", "space_group": "R-3m", "property": "shifts of the vibrations at Γ with pressure", "method": {"name": "harmonic modes at Γ, from force constants by displacements in r²SCAN+rVV10, in cells with 2% less and more volume, with the shape and atoms relaxed", "program": "The DFT code, with our own scripts for the modes and their slopes", "known_error": "In our only test on a metal, Sb, the slope was nearly twice the measured one, while in 14 insulators without moments, half of 62 measured slopes, all under 10 cm⁻¹ per GPa, were met within 0.4."}, "notes": ["A Grüneisen parameter is −d ln ν/d ln V, and a slope is that times the frequency over the bulk modulus, both at zero pressure and 0 K.", "In our tests, two codes' Grüneisen parameters differed by up to 0.15 for lines above 170 cm⁻¹, and mostly by up to 0.4 for those from 90 to 150, and none under 90 was compared.", "The k-points can move a metal's low modes far: in our tests a denser mesh raised one by half in one metal, and made a large imaginary one real in another."], "caution": "Some of these results are doubtful; see the notes after them.", "values": {"highest_mode_slope_cm-1_per_GPa": 6.7, "highest_mode_gruneisen_parameter": 0.16, "least_gruneisen_parameter_of_modes_from_50_cm-1": -0.05, "modes": [{"frequency_cm-1": 882, "symmetry": "A1g", "allowed_in": "Raman", "gruneisen_parameter": -0.05, "slope_cm-1_per_GPa": -1.2}, {"frequency_cm-1": 1590, "symmetry": "Eg", "allowed_in": "Raman", "gruneisen_parameter": 0.16, "slope_cm-1_per_GPa": 6.7}], "bulk_modulus_GPa": 38, "percent_change_of_axes_for_1_percent_of_volume": {"a": 0.03, "c": 0.94}}, "measured": ["Measured on C (diamond, Fd-3m): bulk modulus 443 GPa (298 K).", "Measured on C (diamond, Fd-3m): bulk modulus 443 GPa.", "Measured on C (diamond, Fd-3m): bulk modulus 442 GPa."], "structure": {"cell": {"a": 2.455, "c": 10.049}, "sites": [["C", "6c", 0, 0, 0.1667]], "relaxed_in": "r²SCAN+rVV10", "starting_structure": "a measured one from the Crystallography Open Database"}, "ground_state": {"method": "r²SCAN+rVV10", "program": "dft", "energy_above_hull_meV_per_atom": 0, "magnetic_order": "none"}, "notes_on_the_results": {"notes": ["Its harmonic spectrum, by frozen waves, isn't settled, since in the runs for the forces the crystal didn't keep the energy or the gap with which it relaxed. So its stability isn't known, and the same may have spoilt the numbers here.", "The remaining notes are on the crystal's structure and ground state.", "The ground state's bands, in r²SCAN+rVV10, touch or overlap only slightly, and that functional can close a real gap."]}, "run_times": {"this_property": ["r²SCAN+rVV10 relaxation in a fixed cell, 5 runs (2 atoms, 2,560 k-points): from 2 s (1 step) to 3 s (2 steps) on 4 vCPUs (AMD EPYC), summing to 12 s.", "r²SCAN+rVV10 finite-difference Γ-point phonons with their ground state, 3 runs (2 atoms, 12,544 k-points): 14 to 32 s each on 16 vCPUs (AMD EPYC), summing to 61 s.", "Together these used 17 vCPU-minutes."]}}